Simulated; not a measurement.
{"material": "amorphous SiO₂/largely crystalline HfO₂ with an oxide layer of Ga", "family": "dipole layers between amorphous silica and largely crystalline hafnia", "design": {"dopant": "Ga", "codopant": null, "share": 50}, "added_cations_1e14_per_cm2": {"Ga": 7.26}, "method": "Learned potentials made this structure. NEP89 quenched the two films, and PET-MAD relaxed them, and then, with every mass set to 25 u, melted the middle of the stack at 5000 K, held it at 3200 K for 4.5 ps, cooled it to 1400 K in 9 ps and then to 100 K, and relaxed it. r²SCAN at 500 eV (PAW, Γ point, dipole correction) then relaxed it for up to 12 steps, towards 0.12 eV/Å. Atoms tagged 0 stayed where the potentials put them, and those tagged 2 moved as one body. The undoped stacks' and crystalline oxides' values were calculated beforehand in the DFT code, with the same PAW files. A threshold shift is the vacuum step of a blank, which is the same stack with a layer of HfO₂, less this stack's.", "check_against_measurements": "This method missed its check: for six elements, differences between mean shifts were 0.32 V off, where 0.25 was allowed and predicting no change gives 0.44. That supports a large change's direction, and not its size. The other quantities are unchecked. No measured shift was compared for Ga.", "limits": "There is no silicon channel, gate metal or fixed charge, and the layer was put at the interface by hand. The potentials have no explicit long-range electrostatics. PET-MAD's energies favour large dipoles more than r²SCAN's do, so it probably exaggerates differences between layers. The slab's free faces can set its gap. The melt's height is fixed by an assumed volume for each oxide, which the added thickness mostly repeats.", "note": "This is one small glass. Its step scatters from glass to glass by 0.6 to 1.2 V, depending on the layer, so only the mean of many is a prediction. A state's shares are as the DFT code divides it among the atoms, and another division would give other shares.", "zero_of_the_shifts": "The blank only adds HfO₂ to HfO₂, which should shift nothing, yet its vacuum step lies 0.26 ± 0.05 V from that of the stack with no layer, for an unknown cause. So the zero of these shifts is unsure by about that much, and those from the blank were mostly more negative than the measured ones.", "threshold_shift_of_all_cells_V": {"mean": 0.137, "standard_error": 0.067, "cells": 128, "mean_from_the_stack_with_no_layer": 0.402}, "r2SCAN": {"vacuum_step_hafnia_less_silica_eV": -1.952, "slab_gap_eV": 3.81, "highest_filled_state_shares": {"Si": 0.01, "O": 0.95, "Hf": 0.01, "Ga": 0.03}, "lowest_empty_state_shares": {"Si": 0.01, "O": 0.54, "Hf": 0.12, "Ga": 0.33}, "threshold_shift_V": 0.326, "largest_force_left_eV_per_angstrom": 0.109, "dopants": {"Ga": {"effective_coordination_number": 3.81, "oxygen_bond_angstrom": 1.858, "share_of_its_oxygens_on_Si": 0.24, "share_of_its_oxygens_on_Hf": 0.72}}, "Si_O_Si_bridges": 43, "oxygens_on_one_Si": 10, "O_O_bonds": 0}, "structure_from_the_learned_potentials": {"cell_angstrom": [10.5, 10.5, 29.0], "elements": "Si Si O O Si O O Si O Si Si Si O O O O Si Si O O O O Si O O O O O Si O Si O O O O O Si O Si O Si O O O O O O O O O Si O Si Si Si Si O Si O O O O O Si Si O O O O O O Si O O O O O O Hf O O O O O Hf O O Hf O Hf O O Hf O O O Hf Hf O Hf Hf O O Hf O O O O Hf Hf O Hf Hf Hf O O O O Hf O O O O O O O Hf O Hf Hf O O Hf O O O O Hf Hf Hf O Hf O O O Ga O Ga Ga O O O Ga Ga Ga Ga O Ga O O O O O O", "tags": "10011110111001011101001010100101101010011100011111101000111000010011101011221221211222222111112112122221121222212121111222111111212221212121112211111111111111111111", "positions_angstrom": [[5.115, 4.311, 14.797], [10.06, 7.42, 6.561], [2.42, 7.739, 7.699], [3.652, 8.101, 10.017], [1.032, 0.013, 14.546], [0.653, 3.514, 9.693], [6.157, 5.54, 10.66], [6.4, 3.985, 7.107], [6.049, 0.056, 11.129], [3.286, 2.49, 11.239], [8.492, 2.359, 11.642], [7.18, 6.887, 6.254], [9.618, 8.591, 7.613], [5.118, 0.496, 16.248], [2.889, 2.609, 8.623], [0.833, 9.702, 10.369], [0.661, 3.76, 11.308], [7.486, 4.844, 9.956], [6.654, 5.325, 6.165], [0.333, 5.315, 11.615], [2.307, 5.9, 5.904], [6.117, 7.909, 5.524], [5.582, 5.965, 12.158], [0.992, 3.598, 7.097], [4.086, 3.66, 10.329], [8.722, 7.001, 5.695], [9.928, 7.938, 11.648], [6.251, 1.048, 8.671], [8.091, 9.01, 7.977], [5.604, 4.777, 13.281], [3.432, 8.661, 8.549], [2.461, 1.212, 10.62], [9.149, 7.337, 15.697], [0.709, 1.144, 8.545], [7.732, 3.576, 10.915], [4.889, 4.062, 7.677], [9.549, 6.325, 11.644], [2.571, 5.163, 8.378], [4.986, 8.916, 6.149], [1.914, 7.949, 12.053], [1.69, 0.285, 9.546], [0.714, 10.138, 12.964], [0.806, 8.001, 5.657], [0.138, 6.085, 7.322], [6.625, 2.439, 6.526], [5.733, 10.404, 13.773], [8.334, 1.172, 10.537], [6.342, 7.261, 12.79], [10.033, 2.764, 11.918], [8.686, 5.923, 10.281], [3.453, 7.98, 11.614], [2.778, 10.134, 8.542], [0.685, 8.966, 11.813], [1.266, 2.675, 8.432], [3.678, 4.028, 8.743], [6.469, 0.862, 7.046], [4.073, 6.552, 12.002], [4.966, 0.163, 12.313], [7.835, 1.93, 13.048], [7.447, 4.266, 8.306], [7.717, 10.283, 6.99], [4.834, 8.659, 7.755], [3.55, 8.438, 5.462], [7.076, 0.358, 9.935], [1.484, 5.181, 7.152], [7.299, 7.582, 7.74], [2.106, 3.364, 11.953], [7.745, 9.46, 9.468], [8.391, 9.44, 14.099], [5.354, 0.035, 6.121], [3.999, 9.38, 12.252], [2.321, 7.546, 6.084], [3.882, 5.251, 15.276], [5.162, 7.703, 19.67], [3.648, 4.292, 23.487], [6.093, 7.786, 23.534], [7.813, 0.768, 19.678], [6.412, 6.034, 21.722], [7.529, 0.787, 22.002], [8.008, 5.954, 17.763], [3.692, 6.031, 21.526], [5.523, 9.407, 18.007], [2.622, 7.727, 19.97], [8.946, 9.534, 21.525], [7.53, 4.286, 22.008], [8.9, 7.787, 23.483], [3.646, 0.787, 23.477], [2.281, 7.784, 22.004], [6.088, 0.782, 23.527], [7.757, 7.541, 14.101], [5.096, 0.775, 19.516], [3.709, 8.319, 15.541], [9.223, 9.612, 19.392], [10.394, 7.824, 19.239], [8.894, 0.789, 23.479], [0.688, 9.129, 15.334], [9.361, 9.492, 16.009], [10.194, 6.034, 23.111], [10.391, 10.038, 17.708], [2.281, 4.286, 22.008], [4.946, 9.532, 23.106], [6.411, 2.537, 21.72], [1.166, 9.535, 21.724], [6.542, 4.31, 17.893], [4.531, 2.819, 14.771], [6.092, 4.282, 23.538], [0.162, 5.675, 17.764], [8.94, 2.54, 21.526], [4.943, 6.033, 23.114], [2.278, 0.786, 22.006], [3.691, 2.542, 21.528], [9.237, 6.005, 19.438], [7.533, 7.784, 22.008], [4.045, 2.506, 19.3], [1.162, 6.034, 21.717], [8.026, 9.351, 17.737], [5.542, 2.538, 17.837], [7.88, 7.741, 19.804], [9.196, 2.544, 19.456], [8.898, 4.292, 23.484], [3.694, 9.532, 21.522], [1.161, 2.535, 21.717], [2.59, 0.901, 19.907], [5.312, 6.178, 17.659], [2.547, 4.24, 19.584], [10.387, 0.838, 19.79], [1.366, 0.807, 18.309], [10.267, 0.924, 15.244], [10.193, 9.534, 23.113], [3.974, 6.082, 19.382], [0.843, 7.782, 23.534], [0.837, 0.786, 23.535], [4.943, 2.535, 23.113], [6.354, 4.421, 15.884], [0.841, 4.282, 23.534], [2.94, 2.021, 17.561], [3.65, 7.785, 23.476], [4.046, 9.494, 19.45], [10.192, 2.535, 23.111], [6.633, 7.754, 18.081], [8.105, 2.673, 17.726], [6.501, 0.759, 17.829], [6.417, 9.533, 21.714], [8.94, 6.037, 21.525], [2.725, 6.546, 17.742], [3.708, 1.646, 15.825], [0.272, 2.592, 17.887], [3.892, 6.707, 16.257], [1.058, 4.218, 18.491], [9.512, 4.044, 15.556], [7.777, 4.304, 19.798], [7.875, 0.868, 15.946], [9.413, 5.641, 16.347], [7.451, 0.578, 14.124], [9.238, 2.362, 16.122], [1.561, 7.861, 18.421], [10.287, 4.27, 19.869], [5.149, 9.34, 15.426], [5.069, 4.345, 19.434], [8.779, 6.172, 13.056], [6.537, 8.095, 15.79], [4.32, 1.657, 12.201], [2.458, 9.503, 18.127], [2.424, 0.709, 14.901]]}, "structure_after_r2SCAN": {"cell_angstrom": [10.5, 10.5, 29.0], "elements": "Si Si O O Si O O Si O Si Si Si O O O O Si Si O O O O Si O O O O O Si O Si O O O O O Si O Si O Si O O O O O O O O O Si O Si Si Si Si O Si O O O O O Si Si O O O O O O Si O O O O O O Hf O O O O O Hf O O Hf O Hf O O Hf O O O Hf Hf O Hf Hf O O Hf O O O O Hf Hf O Hf Hf Hf O O O O Hf O O O O O O O Hf O Hf Hf O O Hf O O O O Hf Hf Hf O Hf O O O Ga O Ga Ga O O O Ga Ga Ga Ga O Ga O O O O O O", "tags": "10011110111001011101001010100101101010011100011111101000111000010011101011221221211222222111112112122221121222212121111222111111212221212121112211111111111111111111", "positions_angstrom": [[5.243, 4.259, 14.444], [10.06, 7.42, 6.561], [2.42, 7.739, 7.699], [3.642, 8.057, 9.994], [1.031, 0.093, 14.204], [0.642, 3.518, 9.676], [6.065, 5.592, 10.392], [6.4, 3.985, 7.107], [5.921, -0.105, 10.981], [3.214, 2.471, 11.176], [8.408, 2.455, 11.635], [7.18, 6.887, 6.254], [9.618, 8.591, 7.613], [5.044, 0.462, 15.943], [2.889, 2.609, 8.623], [0.781, 9.567, 10.183], [0.627, 3.76, 11.285], [7.452, 4.882, 9.868], [6.654, 5.325, 6.165], [0.303, 5.323, 11.557], [2.307, 5.9, 5.904], [6.117, 7.909, 5.524], [5.538, 6.012, 11.899], [0.992, 3.598, 7.097], [4.042, 3.673, 10.332], [8.722, 7.001, 5.695], [9.805, 7.913, 11.616], [6.251, 1.048, 8.671], [8.091, 9.01, 7.977], [5.71, 4.806, 12.969], [3.432, 8.661, 8.549], [2.334, 1.191, 10.619], [9.162, 7.405, 15.297], [0.709, 1.144, 8.545], [7.666, 3.662, 10.893], [4.889, 4.062, 7.677], [9.49, 6.282, 11.549], [2.571, 5.163, 8.378], [4.986, 8.916, 6.149], [1.795, 7.877, 11.952], [1.646, 0.243, 9.51], [0.649, 10.2, 12.657], [0.806, 8.001, 5.657], [0.138, 6.085, 7.322], [6.625, 2.439, 6.526], [5.683, 10.335, 13.56], [8.197, 1.196, 10.626], [6.306, 7.357, 12.403], [9.968, 2.794, 11.875], [8.662, 5.939, 10.168], [3.347, 7.93, 11.568], [2.778, 10.134, 8.542], [0.596, 8.914, 11.654], [1.266, 2.675, 8.432], [3.678, 4.028, 8.743], [6.469, 0.862, 7.046], [3.989, 6.509, 11.955], [4.853, 0.089, 12.153], [7.766, 2.101, 13.071], [7.447, 4.266, 8.306], [7.717, 10.283, 6.99], [4.834, 8.659, 7.755], [3.55, 8.438, 5.462], [7.038, 0.331, 9.923], [1.484, 5.181, 7.152], [7.299, 7.582, 7.74], [2.061, 3.343, 11.94], [7.799, 9.48, 9.47], [8.356, 9.506, 13.748], [5.354, 0.035, 6.121], [3.83, 9.356, 12.195], [2.321, 7.546, 6.084], [3.938, 5.09, 14.943], [5.205, 7.678, 19.234], [3.713, 4.289, 23.02], [6.158, 7.783, 23.068], [7.879, 0.776, 19.2], [6.478, 6.031, 21.256], [7.594, 0.783, 21.536], [8.05, 5.97, 17.314], [3.757, 6.028, 21.06], [5.57, 9.363, 17.574], [2.667, 7.732, 19.5], [9.011, 9.531, 21.059], [7.595, 4.282, 21.542], [8.965, 7.783, 23.017], [3.712, 0.784, 23.011], [2.346, 7.78, 21.538], [6.153, 0.779, 23.061], [7.697, 7.611, 13.743], [5.139, 0.75, 19.092], [3.691, 8.204, 15.108], [9.278, 9.603, 18.945], [10.456, 7.821, 18.757], [8.959, 0.785, 23.012], [0.738, 9.199, 14.99], [9.38, 9.505, 15.621], [10.259, 6.031, 22.645], [10.418, 10.066, 17.296], [2.346, 4.282, 21.542], [5.011, 9.529, 22.639], [6.476, 2.533, 21.254], [1.231, 9.532, 21.258], [6.616, 4.294, 17.499], [4.755, 2.735, 14.397], [6.157, 4.278, 23.071], [0.17, 5.652, 17.286], [9.005, 2.536, 21.06], [5.008, 6.03, 22.647], [2.343, 0.783, 21.54], [3.756, 2.539, 21.061], [9.305, 6.004, 18.968], [7.598, 7.781, 21.541], [4.113, 2.502, 18.862], [1.227, 6.03, 21.25], [8.07, 9.288, 17.316], [5.635, 2.519, 17.432], [7.943, 7.725, 19.372], [9.298, 2.555, 18.995], [8.963, 4.289, 23.017], [3.759, 9.529, 21.055], [1.226, 2.532, 21.25], [2.647, 0.891, 19.446], [5.338, 6.145, 17.234], [2.599, 4.247, 19.148], [10.458, 0.841, 19.361], [1.415, 0.822, 17.865], [10.263, 0.984, 14.88], [10.258, 9.53, 22.647], [4.013, 6.055, 18.932], [0.908, 7.779, 23.067], [0.902, 0.783, 23.069], [5.008, 2.532, 22.646], [6.48, 4.425, 15.503], [0.906, 4.279, 23.068], [2.994, 2.071, 17.137], [3.715, 7.782, 23.01], [4.087, 9.476, 18.993], [10.257, 2.532, 22.644], [6.676, 7.706, 17.669], [8.223, 2.771, 17.274], [6.532, 0.715, 17.433], [6.482, 9.53, 21.248], [9.005, 6.033, 21.059], [2.735, 6.493, 17.305], [3.748, 1.687, 15.426], [0.373, 2.609, 17.484], [3.919, 6.603, 15.83], [1.124, 4.245, 18.028], [9.563, 4.073, 15.07], [7.845, 4.31, 19.35], [7.864, 0.841, 15.66], [9.43, 5.666, 15.848], [7.349, 0.583, 13.875], [9.19, 2.413, 15.616], [1.618, 7.864, 17.934], [10.365, 4.291, 19.431], [5.078, 9.296, 15.146], [5.126, 4.334, 19.018], [8.649, 6.058, 12.906], [6.498, 8.041, 15.409], [4.29, 1.602, 12.042], [2.508, 9.503, 17.654], [2.426, 0.804, 14.506]]}, "run_times": ["melt and quench of 2 cells with the learned potential PET-MAD, 64 runs (164 atoms): 2,658 to 6,344 s each on 4 vCPUs (AMD EPYC, Intel Xeon).", "r²SCAN relaxation, 128 runs (164 atoms): 89 to 1,094 s each on 16 vCPUs (AMD EPYC, Intel Xeon).", "HSE06 single point, 4 runs (164 atoms): 358 to 728 s each on 16 vCPUs (AMD EPYC, Intel Xeon)."]}